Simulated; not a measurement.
{"material": "amorphous C₄₆H₃₂Si₂₂ at 2.333 g/cm³", "family": "covalent amorphous films", "design": {"base": "C", "second": "Si", "second_percent": 22, "third": "H", "third_percent": 32, "fourth": null, "fourth_percent": 0, "packing": 97}, "nominal_atomic_percent": {"C": 46.0, "H": 32.0, "Si": 22.0}, "method": "One cell of this glass, which learned potentials quenched from the melt and DFT then relaxed. One cell's values scatter about the glass's. Springs hindered gas molecules from forming while it was hot, and where there is Si they also hinder any O from bonding to C or H. The density is an input. So fast a quench leaves far more dangling bonds than a real film has, and the composition may really crystallise or unmix. VASP then calculated the cells in r²SCAN+rVV10 at one k-point, without spin. A learned potential proposes how the ions follow a strain or a field, and directions in which it slides are pinned. That can leave one cell's modulus a fifth too high. The moduli are Voigt's averages, an upper bound. Neighbours are counted within 0.4 Å of the sum of their covalent radii but not across four-membered rings, and their means are over the atoms other than hydrogen. The mean bond length averages each kind of bond's median, and leaves out bonds to hydrogen. The formation energy is from the elements' crystals and molecules, with no correction. The electrons' responses are plain r²SCAN's. The spectrum is of independent electrons on a finer mesh, with the empty bands raised by HSE06's shift. The index is at 633 nm, from ε∞ in a finite field, with that spectrum's dispersion.", "check_against_measurements": {"summary": "Against measurements on deposited films, at their measured densities, this method's mean error, and its root-mean-square error in a change, were: Young's modulus 15% high and 31% (9 cases, and 4 with no value); index 31% high and 76% (10 cases, and 7 with no value); dielectric constant κ 4% low and 23% (13 cases, and 1 with no value). Over amorphous materials of all sorts, they were 1% high and 2% for 50 bond lengths, and 1% high and 13% for 53 coordination numbers. The index did no better than predicting no change. No formation energy or thermal conductivity was compared.", "properties": {"Young's modulus": {"bar": "missed, with an error in a change of 31%, against a bar of 22% and 143% for predicting no change", "least_change_taken_as_resolved": "37%"}, "dielectric constant κ": {"bar": "missed, with an error in a change of 23%, against a bar of 15% and 40% for predicting no change", "least_change_taken_as_resolved": "27%"}, "mean bond length": {"bar": "missed, with an error in a change of 2.7% among films, against a bar of 2% and 22% for predicting no change", "least_change_taken_as_resolved": "4%"}, "mean coordination number": {"bar": "missed, with an error in a change of 13% (15% among films), against a bar of 10% and 69% for predicting no change", "least_change_taken_as_resolved": "17%"}}, "failed": {"refractive index": "an error in a change of 76%, against a bar of 3.5% and 18% for predicting no change"}}, "atoms_in_the_cell": {"C": 61, "H": 42, "Si": 29}, "density_g_per_cm3": 2.333, "youngs_modulus_gpa": 191.82, "mean_coordination": 3.922, "mean_bond_length_angstrom": 1.802, "formation_energy_ev_per_atom": 0.113, "pressure_gpa": 0.677, "refractive_index": 2.429, "bulk_modulus_gpa": 118.462, "shear_modulus_gpa": 77.968, "electronic_dielectric_constant": 5.317, "hse06_gap_between_levels_at_gamma_ev": 1.744, "failures": ["It gave no ions' response. The learned potential, which proposes the ions' moves, kept sliding into other minima."], "structure_from_the_learned_potential": {"cubic_cell_side_angstrom": 10.42, "positions_angstrom": {"C": [[1.016, 4.702, 9.715], [8.22, 4.135, 5.336], [3.203, 6.766, 0.89], [1.277, 2.019, 8.083], [10.381, 5.63, 10.196], [10.254, 9.807, 1.029], [6.499, 1.173, 9.065], [5.606, 3.621, 1.111], [2.643, 7.479, 9.011], [4.698, 10.24, 5.297], [9.741, 8.735, 3.154], [2.378, 7.789, 0.066], [2.555, 1.782, 3.771], [5.965, 2.542, 6.493], [9.318, 6.211, 9.369], [8.618, 3.205, 0.214], [3.248, 4.378, 6.339], [8.707, 1.276, 7.029], [0.838, 1.564, 5.592], [7.583, 7.136, 5.683], [9.849, 6.827, 4.863], [3.823, 2.688, 8.911], [3.005, 5.955, 8.909], [4.401, 2.824, 1.55], [9.056, 5.221, 2.573], [0.516, 9.09, 3.622], [1.073, 5.947, 7.262], [7.753, 8.073, 4.465], [6.734, 8.064, 3.332], [6.293, 4.475, 8.798], [9.055, 9.385, 8.707], [0.231, 2.772, 5.469], [2.259, 1.374, 5.235], [7.379, 2.256, 3.037], [7.765, 1.225, 4.122], [8.457, 7.909, 1.294], [9.298, 4.012, 7.955], [6.721, 7.695, 8.9], [3.609, 10.275, 7.994], [0.684, 3.981, 4.667], [0.119, 9.47, 8.154], [1.713, 4.546, 1.842], [2.197, 4.425, 0.355], [9.386, 2.012, 10.046], [2.063, 1.213, 0.31], [7.32, 7.342, 2.137], [2.439, 6.556, 4.329], [9.051, 7.555, 3.761], [9.127, 9.194, 1.872], [9.025, 6.993, 6.195], [1.783, 5.113, 8.429], [5.643, 8.764, 9.102], [8.591, 6.701, 2.505], [4.584, 7.398, 6.764], [6.03, 5.215, 7.46], [5.969, 10.128, 6.22], [10.295, 2.259, 2.374], [5.539, 4.874, 4.384], [3.354, 5.491, 10.375], [4.203, 9.188, 4.26], [2.09, 8.646, 6.108]], "H": [[6.622, 2.927, 3.418], [6.481, 9.184, 6.066], [6.444, 9.075, 3.059], [5.767, 6.187, 0.439], [1.316, 7.686, 0.283], [7.976, 9.081, 4.808], [4.854, 5.692, 4.581], [6.349, 2.975, 0.644], [6.612, 6.755, 1.576], [0.874, 6.857, 2.177], [3.596, 2.081, 3.718], [4.823, 9.017, 3.403], [7.356, 6.179, 5.209], [6.886, 1.701, 2.232], [0.766, 9.348, 1.341], [4.762, 0.763, 4.743], [6.344, 6.817, 9.424], [8.329, 9.931, 2.028], [4.178, 7.207, 1.11], [5.844, 7.524, 3.63], [6.219, 0.994, 10.109], [2.462, 0.942, 3.081], [3.868, 3.864, 5.619], [5.006, 2.3, 6.025], [0.755, 9.818, 8.981], [2.65, 8.812, 0.334], [9.28, 7.975, 6.62], [2.567, 0.538, 1.012], [6.255, 5.207, 3.635], [8.459, 9.153, 7.815], [10.136, 9.482, 0.006], [7.496, 0.242, 3.734], [10.029, 1.548, 3.16], [5.528, 9.09, 10.146], [8.843, 1.153, 4.272], [1.075, 9.928, 3.24], [2.794, 2.162, 5.788], [4.941, 4.087, 3.926], [6.108, 4.074, 1.962], [3.957, 3.313, 2.411], [4.666, 1.815, 1.876], [3.291, 9.625, 3.827]], "Si": [[1.32, 3.149, 3.106], [4.209, 5.656, 7.357], [1.046, 7.839, 4.794], [8.706, 3.293, 2.044], [5.221, 4.946, 10.321], [3.552, 7.774, 5.293], [3.029, 10.306, 6.184], [8.122, 4.415, 9.33], [1.348, 7.909, 7.651], [0.086, 0.732, 7.07], [9.679, 5.777, 7.549], [9.495, 4.977, 4.397], [9.098, 3.041, 6.432], [8.422, 7.83, 9.744], [2.531, 3.451, 7.779], [0.076, 3.094, 9.007], [6.513, 4.225, 5.87], [2.326, 6.187, 2.513], [5.539, 10.325, 8.068], [6.4, 7.02, 7.142], [2.669, 1.126, 8.926], [5.663, 2.708, 8.37], [8.367, 0.872, 8.834], [1.799, 5.213, 5.574], [4.014, 8.426, 8.27], [3.106, 2.795, 0.232], [0.191, 1.223, 0.835], [7.145, 1.173, 5.927], [0.101, 5.455, 1.557]]}}, "structure_relaxed_by_dft": {"cubic_cell_side_angstrom": 10.42, "positions_angstrom": {"C": [[1.03, 4.657, 9.711], [8.205, 4.112, 5.308], [3.184, 6.761, 0.891], [1.303, 1.994, 8.058], [10.296, 5.459, 10.217], [10.238, 9.835, 1.03], [6.507, 1.181, 9.089], [5.651, 3.634, 1.096], [2.619, 7.464, 9.017], [4.713, 10.231, 5.303], [9.745, 8.753, 3.152], [2.314, 7.752, 0.069], [2.6, 1.802, 3.776], [5.97, 2.533, 6.489], [9.257, 6.168, 9.367], [8.715, 3.309, 0.262], [3.26, 4.389, 6.333], [8.704, 1.274, 7.029], [0.832, 1.559, 5.558], [7.585, 7.156, 5.673], [9.843, 6.857, 4.882], [3.834, 2.687, 8.912], [3.004, 5.947, 8.91], [4.458, 2.814, 1.548], [9.079, 5.224, 2.621], [0.532, 9.097, 3.606], [1.071, 5.949, 7.271], [7.75, 8.091, 4.45], [6.721, 8.065, 3.314], [6.311, 4.475, 8.793], [9.057, 9.411, 8.726], [0.226, 2.764, 5.466], [2.27, 1.385, 5.232], [7.37, 2.225, 3.003], [7.687, 1.161, 4.086], [8.476, 7.902, 1.305], [9.314, 3.982, 7.939], [6.738, 7.69, 8.903], [3.63, 10.277, 8.007], [0.694, 3.988, 4.685], [0.12, 9.477, 8.163], [1.738, 4.521, 1.86], [2.212, 4.417, 0.349], [9.413, 2.091, 10.089], [2.071, 1.22, 0.334], [7.317, 7.328, 2.137], [2.425, 6.573, 4.332], [9.043, 7.581, 3.768], [9.118, 9.209, 1.875], [9.016, 7.018, 6.205], [1.782, 5.108, 8.423], [5.646, 8.744, 9.13], [8.598, 6.715, 2.515], [4.577, 7.408, 6.782], [6.04, 5.216, 7.441], [5.987, 10.112, 6.235], [10.303, 2.268, 2.424], [5.526, 4.889, 4.351], [3.342, 5.489, 10.38], [4.191, 9.192, 4.258], [2.085, 8.666, 6.124]], "H": [[6.559, 2.863, 3.346], [6.512, 9.172, 6.091], [6.438, 9.079, 3.028], [5.748, 6.226, 0.41], [1.249, 7.599, 0.272], [7.945, 9.11, 4.79], [4.852, 5.721, 4.555], [6.395, 3.0, 0.613], [6.622, 6.729, 1.561], [0.842, 6.838, 2.151], [3.637, 2.137, 3.753], [4.77, 9.027, 3.365], [7.368, 6.192, 5.2], [6.953, 1.679, 2.139], [0.752, 9.348, 1.3], [4.787, 0.76, 4.757], [6.392, 6.783, 9.4], [8.314, 9.941, 2.057], [4.155, 7.231, 1.082], [5.823, 7.533, 3.618], [6.215, 1.001, 10.135], [2.548, 0.967, 3.069], [3.88, 3.88, 5.607], [5.007, 2.274, 6.031], [0.769, 9.809, 8.998], [2.535, 8.789, 0.349], [9.264, 7.983, 6.676], [2.589, 0.55, 1.04], [6.26, 5.221, 3.611], [8.432, 9.193, 7.84], [10.088, 9.57, 10.414], [7.237, 0.228, 3.728], [10.05, 1.547, 3.21], [5.535, 9.07, 10.179], [8.757, 0.929, 4.148], [1.094, 9.93, 3.202], [2.771, 2.182, 5.806], [4.913, 4.112, 3.884], [6.161, 4.103, 1.939], [4.003, 3.307, 2.405], [4.736, 1.805, 1.878], [3.256, 9.63, 3.867]], "Si": [[1.344, 3.15, 3.129], [4.219, 5.657, 7.361], [1.055, 7.852, 4.796], [8.724, 3.323, 2.134], [5.226, 4.96, 10.307], [3.545, 7.783, 5.309], [3.043, 10.325, 6.195], [8.156, 4.473, 9.309], [1.334, 7.91, 7.654], [0.098, 0.739, 7.053], [9.669, 5.766, 7.543], [9.505, 4.987, 4.427], [9.085, 3.038, 6.421], [8.44, 7.829, 9.756], [2.553, 3.444, 7.762], [0.126, 3.083, 8.969], [6.496, 4.222, 5.851], [2.335, 6.161, 2.518], [5.558, 10.314, 8.092], [6.398, 7.031, 7.136], [2.675, 1.122, 8.945], [5.671, 2.712, 8.371], [8.368, 0.913, 8.844], [1.797, 5.222, 5.582], [4.005, 8.422, 8.294], [3.133, 2.8, 0.246], [0.202, 1.247, 0.885], [7.15, 1.16, 5.922], [0.111, 5.417, 1.592]]}}, "run_times": ["melt and quenches on learned NEPs in LAMMPS, and an anneal on PET-MAD-S 1.6, 6 runs (126 to 132 atoms): 5,736 to 6,002 s each on 4 vCPUs (AMD EPYC).", "r²SCAN+rVV10 relaxation in VASP, 6 runs (126 to 132 atoms): 414 to 825 s each on 16 vCPUs (AMD EPYC, Intel Xeon).", "r²SCAN response to a field in VASP, 4 runs (130 to 132 atoms): 540 to 1,269 s each on 16 vCPUs (AMD EPYC, Intel Xeon).", "r²SCAN+rVV10 force constants in VASP, 3 runs (130 to 131 atoms): 411 to 687 s each on 16 vCPUs (AMD EPYC, Intel Xeon).", "r²SCAN+rVV10 elastic constants in VASP, 6 runs (126 to 132 atoms): 558 to 804 s each on 16 vCPUs (AMD EPYC, Intel Xeon).", "HSE06 levels in VASP, 4 runs (130 to 132 atoms): 72 to 102 s each on 16 vCPUs (AMD EPYC, Intel Xeon).", "r²SCAN optical spectrum in VASP, 4 runs (130 to 132 atoms): 237 to 371 s each on 16 vCPUs (AMD EPYC, Intel Xeon).", "r²SCAN+rVV10 force constants in VASP, with no result: 344 s on 16 vCPUs (Intel Xeon)."]}